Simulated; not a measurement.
{"formula": "MgB4", "space_group": "Pnma", "property": "relaxed structure and ground state", "method": {"name": "r²SCAN", "program": "VASP 6.6.1", "in_general": "The crystal is relaxed with density functional theory in VASP, a plane-wave PAW code, using r²SCAN, a meta-GGA functional, with spin. DFT starts from a learned potential's guess (PET-MAD or PET-OMat) where that lies near the starting structure, and from the starting structure too where the guess goes far. A few collinear magnetic orders are tried wherever a moment survives, and the relaxation keeps the starting symmetry unless such an order lowers it. All this is at 0 K, for perfectly ordered crystals, without zero-point energy, spin–orbit coupling, a Hubbard U or long-range dispersion forces. VASP gives the energies, forces and stresses, and our own optimiser moves the atoms and the cell, with the stress corrected for the finite cutoff."}, "structure": {"cell": {"a": 5.488, "b": 4.378, "c": 7.38}, "sites": [["Mg", "4c", 0.042, 0.25, 0.1389], ["B", "4c", 0.0513, 0.25, 0.6483], ["B", "4c", 0.2208, 0.25, 0.8482], ["B", "8d", 0.133, 0.0582, 0.4374]], "relaxed_in": "r²SCAN", "starting_structure": "a measured one from the Crystallography Open Database", "before_relaxation": {"space_group": "Pnma", "cell": {"a": 5.464, "b": 4.428, "c": 7.472}, "sites": [["Mg", "4c", 0.051, 0.25, 0.136], ["B", "4c", 0.059, 0.25, 0.646], ["B", "4c", 0.225, 0.25, 0.843], ["B", "8d", 0.13, 0.058, 0.434]]}}, "values": {"volume_Å3_per_atom": 8.86, "density_g_per_cm3": 2.53, "formation_energy_eV_per_atom": -0.181, "cohesive_energy_eV_per_atom": 5.45, "band_gap_eV": 0.43, "least_direct_gap_eV": 0.84, "magnetic_order": "none"}, "measured": ["Measured at an unlisted temperature: a = 5.464 Å, b = 4.428 Å and c = 7.472 Å (Comptes Rendus Hebdomadaires des Seances de l'Academie des Sciences, Serie C, Sciences Chimiques 275, 41, 1972; COD 1511477). The relaxed volume is 1.9% smaller. In the measured cell, the relaxed fractional coordinates put every atom within 0.06 Å of its measured place."], "notes_on_the_results": {"notes": ["Relaxed MgB₄: space group Pnma, 20 atoms in the primitive cell, 8.86 Å³ per atom, 2.53 g/cm³", "Neighbours: Mg has 13 B at 2.36 to 2.98 Å and 2 Mg at 3.03 Å [2 more B at 3.13 Å]. B1 has 6 B at 1.74 to 1.82 Å and 2 Mg at 2.74 Å. B2 has 4 B (2 at 1.70, 1 at 1.74 and 1 at 1.81 Å) and 3 Mg (1 at 2.36 and 2 at 2.62 Å). B3 has 5 B at 1.68 to 1.82 Å and 3 Mg (1 at 2.41, 1 at 2.46 and 1 at 2.69 Å).", "Formation energy: −0.181 eV per atom, from hcp Mg (space group P6_3/mmc) and α-rhombohedral B (space group R-3m).", "Cohesive energy: 5.45 eV per atom, from free atoms. The elements' own are Mg 1.71, B 6.16.", "Magnetism: no moments survive from a start with parallel spins.", "Band gap (r²SCAN): 0.43 eV, indirect, from Γ to a point near k = (0.34, 0, 0.48). The least direct gap is 0.84 eV, at a point near k = (0, 0, 0.13). Here k is in the reciprocal axes of the conventional cell."]}, "run_times": {"this_calculation": ["VASP, r²SCAN single point, 2 runs (20 atoms): 96 s (36 k-points, spin-polarised, light settings) and 2.5 min (120 k-points) on 4 vCPUs.", "The learned potential PET-OMat, finite-difference Hessian to precondition DFT's relaxation (20 atoms): 11 s on 4 vCPUs (Intel Xeon).", "VASP, r²SCAN relaxation (20 atoms, 72 k-points, 4 steps): 1.9 min on 16 vCPUs (AMD EPYC).", "VASP, r²SCAN single point with band energies (20 atoms, 120 k-points, bands at 172 k-points): 3.5 min on 16 vCPUs (AMD EPYC).", "Together these used 1.7 vCPU-hours."]}}